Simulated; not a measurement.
{"formula": "Ni3Pt4Sn", "space_group": "I4/mmm", "property": "magnetic ground state among collinear orders", "method": {"name": "r²SCAN", "program": "dft", "known_error": "On metals of V to Ni other than oxides and halides in our tests, it told rightly whether a magnet has a net moment or is an antiferromagnet in 82 of 96, made strong magnets' net moments 14% too large on average, and gave moments to 13 of 22 that have no magnetic order. Its competing phases and elements may have used any of our builds. Put on one zero, their energies agreed within 0.13 meV per atom in nine of ten, but about one magnetic run in fifty ended in another state."}, "notes": ["The moments are spins alone, and a site's is that within a sphere whose radius is about 0.4 of its atom's shortest bond.", "A label such as Ni1 counts that element's sites, in the structure's order.", "The values with spin–orbit coupling rest on a further run, with no atom moved and the spins started along c. All the others leave it out.", "Moments that are too large can reverse the polarisation's sign, as they do in iron.", "In our tests r²SCAN made most magnetic metals' net moments too large, a few by over half. A weak moment can be several times too large, and even a large one may not be real."], "caution": "Some of these results are doubtful; see the notes after them.", "structure": {"cell": {"a": 3.931, "c": 14.657}, "sites": [["Ni", "2a", 0, 0, 0], ["Ni", "4e", 0, 0, 0.2483], ["Pt", "8g", 0, 0.5, 0.1325], ["Sn", "2b", 0, 0, 0.5]], "relaxed_in": "r²SCAN", "starting_structure": "a calculated one from the Alexandria database"}, "values": {"magnetic_order": "ferromagnetic", "kind_of_order_is_decided_in_this_method": true, "net_moment_μB_per_formula_unit": 3.26, "magnetisation_T": 0.34, "site_moments_μB": {"Ni1": 0.63, "Ni2": 0.98, "Pt": 0.23}, "spin_polarisation_at_fermi_level_percent": -56, "with_spin_orbit": {"sizes_of_spin_moments_μB": {"Ni": {"from": 0.58, "to": 0.95}, "Pt": 0.22}, "net_spin_moment_μB_per_formula_unit": 3.1}, "without_it_on_the_same_k_points": {"sizes_of_spin_moments_μB": {"Ni": {"from": 0.61, "to": 0.98}, "Pt": 0.23}, "net_spin_moment_μB_per_formula_unit": 3.23}, "list_of_orders": [{"order": "parallel spins", "energy_meV_per_magnetic_atom": 0}, {"order": "spins opposed in all of the Ni2–Ni2 pairs at 2.78 Å and all at 7.28 Å (1.0 μB on only 2/3 of the Ni)", "energy_meV_per_magnetic_atom": 6.7}, {"order": "spins opposed in half of the Ni2–Ni2 pairs at 2.78 Å, all of the Ni1–Ni2 pairs at 3.64 Å and none of the Ni2–Ni2 pairs at 7.28 Å", "energy_meV_per_magnetic_atom": 24}]}, "ground_state": {"method": "r²SCAN", "program": "dft", "energy_above_hull_meV_per_atom": 27}, "notes_on_the_results": {"notes": ["By their coarse meshes of k-points, the list's energies can be several meV off.", "The polarisation is averaged over about 0.1 eV, and is negative since it favours the minority spin.", "This is the lowest state found from 12 collinear starts. The list's distances and energies, per Ni, are from rougher runs with fewer k-points, on the structure relaxed from parallel spins. With the two compared states relaxed and with the full k-points, the best other state lies 6.5 meV per Ni higher. The list leaves out further states, from +29 up."]}}